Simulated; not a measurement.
{"formula": "Ba12Pd6Ag", "space_group": "Im-3", "property": "electric field gradients and quadrupole couplings", "method": {"name": "r²SCAN", "program": "our DFT code", "known_error": "These runs use our DFT code's usual PAW data, as the ground state did."}, "notes": ["The gradients are for atoms at rest. Vzz is the tensor's principal value of largest size. A coupling is the size of eQVzz/h, for the isotope's tabulated quadrupole moment Q (Stone, IAEA, INDC(NDS)-0833, 2021).", "The gradients are those of the magnetic state, whose order, uneven filling of the orbitals or slight distortion can give a site a gradient or an asymmetry that the structure's symmetry forbids. Where it makes a site's atoms differ, the largest is given. An NQR line leaves out the hyperfine field of that order, which would split it."], "caution": "Some of these results are doubtful; see the notes after them.", "values": {"sites": {"Ba": {"Vzz_1e21_V_per_m2": 4.56, "asymmetry": 0.84, "Vzz_axis": "along ⟨100⟩", "isotope": "137Ba", "quadrupole_coupling_size_MHz": 26.0, "highest_NQR_line_MHz": 14.4}, "Pd": {"Vzz_1e21_V_per_m2": 7.55, "asymmetry": 0.57, "isotope": "105Pd", "quadrupole_coupling_size_MHz": 120, "highest_NQR_line_MHz": 34.2}, "Ag": {"Vzz_1e21_V_per_m2": 0.0}}}, "structure": {"cell": {"a": 11.508}, "sites": [["Ba", "24g", 0, 0.182, 0.3146], ["Pd", "12e", 0.1196, 0, 0.5], ["Ag", "2a", 0, 0, 0]], "relaxed_in": "r²SCAN", "starting_structure": "a calculated one from the Alexandria database"}, "ground_state": {"method": "r²SCAN", "program": "our DFT code", "energy_above_hull_meV_per_atom": 44, "magnetic_order": "ferromagnetic"}, "notes_on_the_results": {"notes": ["The gradient at Pd is what is left of large parts that cancel. In our repeats of gradients over 0.3 × 10²¹ V/m² that passed our other checks, our DFT code's and VASP's sizes differed by over a quarter at 3 of 36 sites of Pd.", "At Pd, a coarser mesh of k-points may change the gradient by up to a quarter, or by 0.04 × 10²¹ V/m² where it is small.", "Where the asymmetry is near 1, Vzz's sign and axis say little.", "The remaining notes are on the crystal's structure and ground state.", "DFT often gives a metal weak moments that the real one lacks, so this one's may not be real."]}, "run_times": {"this_property": ["Our DFT code, r²SCAN single point with electric field gradients (19 atoms, 256 k-points, spin-polarised): 58 s on 16 vCPUs (Intel Xeon).", "Our DFT code, r²SCAN single point with electric field gradients on a coarser k-mesh as a check (19 atoms, 5×5×5 k-mesh, spin-polarised): 2.4 min on 4 vCPUs (Intel Xeon).", "Together these used 25 vCPU-minutes."]}}